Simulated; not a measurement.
{"formula": "Ba2ZnIn", "space_group": "P4/mmm", "property": "optical response and colour of a metal", "method": {"name": "r²SCAN", "program": "dft", "known_error": "In our tests on 21 metals, its reflectance near 633 nm missed the measured one by 4 percentage points in the median, but by 19 to 28 in copper, TiN and AuAl₂, and in an earlier test by 38 in VN."}, "notes": ["The spectrum is that of independent particles, without local fields or spin–orbit coupling. The free electrons' damping isn't calculated, but taken as 0.1 eV. The transitions between bands are smeared by 0.1 eV, and their lifetimes, which would smooth peaks and dips, are left out.", "A reflectance is a flat surface's at normal incidence, and the colour is that of its mirror reflection in daylight. They and ε are means over polarisations. The film is free-standing and has that mean ε, and the sunlight is AM1.5G. The sphere is far smaller than the wavelength, and a value for a range is a mean over photon energy. The dip is the lowest clear local minimum from 390 to 750 nm, and its place is only rough.", "The lowest plasmon is taken as the first energy at which ε₁ rises through zero with an ε₂ under 2, or under 5 if that zero is sharp. The strongest peak of energy loss can lie far higher. Over 8 eV ε₁ often grazes zero, so the plasmon can be many eV wide, and another zero could have counted. Its energy hasn't been tested against measurement."], "caution": "The crystal's structure or ground state is in some doubt; see the notes after the results.", "structure": {"cell": {"a": 5.955, "c": 4.157}, "sites": [["Ba", "2e", 0, 0.5, 0.5], ["Zn", "1a", 0, 0, 0], ["In", "1c", 0.5, 0.5, 0]], "relaxed_in": "r²SCAN", "starting_structure": "a calculated one from the Alexandria database"}, "values": {"unscreened_plasma_energy_of_free_electrons_eV": 3.39, "least_unscreened_plasma_energy_over_polarisations_eV": 2.91, "polarisation_of_plasmon_and_onset": "along c", "lowest_plasmon_eV": 8.57, "interband_onset_eV": null, "reflectance_percent": {"450 nm": 62, "550 nm": 64, "633 nm": 60, "650 nm": 60}, "permittivity_at_633_nm": {"ε1": -7.1, "ε2": 14}, "dip_in_reflectance": {"wavelength_nm": 740, "reflectance_percent": 58}, "interband_ε2": {"0.5 eV": 99, "0.75 eV": 34, "1 eV": 24, "1.25 eV": 21, "1.5 eV": 15, "2 eV": 14, "3 eV": 3.7, "5 eV": 3.4}, "plasmonic_quality_−ε1/ε2_at_633_nm": 0.49, "colour_CIELAB": {"L*": 83, "a*": -2, "b*": 2, "C*": 3}, "sunlight_absorbed_by_an_opaque_piece_percent": 37, "daylight_through_a_10_nm_film_percent": 37, "width_of_hyperbolic_range_eV": 0.0, "absorption_of_a_small_sphere_in_water_um2_per_um3": {"400 to 700 nm": 38, "700 to 1350 nm": 7.2}, "mean_interband_ε2_from_800_to_2500_nm": 32}, "ground_state": {"method": "r²SCAN", "program": "dft", "energy_above_hull_meV_per_atom": 61, "magnetic_order": "none"}, "notes_on_the_results": {"notes": ["The free electrons' plasma energy is 3.39 eV (2.9 across c and 4.2 along c). The plasmon is given for light polarised along c, where the crystal conducts best. That polarisation's ε₁ first rises through zero at 3.39 eV, but with an ε₂ of 3.3 that is too damped to count as a plasmon. With such a loss a zero counts only if its width is under a fifth of its energy, and this one's width is 1.11 eV. The lowest zero that is sharp, or has little loss, is the plasmon at 8.57 eV.", "Up to 8 eV, the mean ε₂ of the transitions between bands has a local peak of 6.4 at 4.2 eV. For light polarised along c, the ε₂ of the transitions between bands is already over 1 at 0.3 eV, the lowest energy that is looked at, so no onset is given. A clear window, in which it stays under 1 just above the plasmon, is looked for only where the plasmon lies under 5 eV.", "At 633 nm, depending on the polarisation, it reflects 59% across c and 64% along c, a contrast of 5 points.", "Between 0.5 and 5 eV, a small sphere of it in water absorbs with its most prominent peak at 3.12 eV, where its cross-section for each volume is 97 μm² per μm³ and ε is −2.7 + 3.2i. By 5 eV that cross-section has risen further, to 127. The sphere's plasmon needs ε₁ near −3.5 and a small ε₂.", "From 3.85 eV to 4.11 eV, ε₁ is negative for one polarisation and positive for another, and that is the widest of several such stretches. But to count as hyperbolic it has to be larger in size than ε₂ in both, and no such range is 0.05 eV wide. Within that stretch it comes nearest at 4.03 eV, where ε is −0.60 + 5.5i across c and 0.71 + 6.7i along c.", "The remaining notes are on the crystal's structure and ground state.", "Another structure of this formula, one from the Materials Project in space group Fm-3m, lies 6 meV per atom below the crystal."]}, "run_times": {"this_property": ["r²SCAN single point with independent-particle optics (4 atoms, 400 k-points, 200-point k-mesh for the optics, 74 bands, k·p interpolation between the k-points): 41 s on 4 vCPUs (AMD EPYC)."]}}